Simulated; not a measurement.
{"formula": "LiZnN", "space_group": "F-43m", "property": "relaxed structure and ground state", "method": {"name": "rVV10", "program": "VASP 6.6.1", "in_general": "The crystal is relaxed with density functional theory in VASP, a plane-wave PAW code, using rVV10, a nonlocal van der Waals functional, with spin. DFT starts from a learned potential's guess (PET-MAD or PET-OMat) where that lies near the starting structure, and from the starting structure too where the guess goes far. A few collinear magnetic orders are tried wherever a moment survives, and the relaxation keeps the starting symmetry unless such an order lowers it. All this is at 0 K, for perfectly ordered crystals, without zero-point energy, spin–orbit coupling or a Hubbard U. VASP gives the energies, forces and stresses, and our own optimiser moves the atoms and the cell, with the stress corrected for the finite cutoff."}, "values": {"volume_Å3_per_atom": 10.1, "density_g_per_cm3": 4.73, "formation_energy_eV_per_atom": -0.345, "band_gap_eV": 0.42, "least_direct_gap_eV": 0.42, "magnetic_order": "none"}, "structure": {"cell": {"a": 4.949}, "sites": [["Li", "4a", 0, 0, 0], ["Zn", "4b", 0.5, 0.5, 0.5], ["N", "4c", 0.25, 0.25, 0.25]], "relaxed_in": "rVV10", "starting_structure": "a measured one from the Crystallography Open Database", "before_relaxation": {"space_group": "F-43m", "cell": {"a": 4.877}, "sites": [["Li", "4a", 0, 0, 0], ["Zn", "4b", 0.5, 0.5, 0.5], ["N", "4c", 0.25, 0.25, 0.25]]}}, "measured": ["Measured at an unlisted temperature: a = 4.877 Å (Juza and Hund, Naturwissenschaften 33, 121, 1946; COD 1528616). Cells that old were often given in kX units, and so may be 0.2% too short. The relaxed volume is 4.5% larger."], "notes_on_the_results": {"notes": ["Relaxed LiZnN: space group F-43m, 3 atoms in the primitive cell, 10.10 Å³ per atom, 4.73 g/cm³", "Neighbours: Li has 4 N at 2.14 Å and 6 Zn at 2.47 Å [LiN₄ tetrahedron]. Zn has 4 N at 2.14 Å and 6 Li at 2.47 Å [ZnN₄ tetrahedron]. N has 4 Zn at 2.14 Å and 4 Li at 2.14 Å [NZn₄Li₄ cube]. The shortest Li–Li distance is 3.50 Å and Zn–Zn 3.50 Å.", "Formation energy: −0.345 eV per atom, from bcc Li (space group Im-3m), hcp Zn (space group P6_3/mmc) and N₂ molecules.", "Magnetism: no moments survive from a start with parallel spins.", "Band gap (rVV10): 0.42 eV, direct, at Γ."]}, "run_times": {"this_calculation": ["VASP, rVV10 single point, 3 runs (3 atoms): from 7 s (864 k-points) to 13 s (9×9×9 k-mesh) on 16 vCPUs, summing to 29 s.", "The learned potential PET-OMat, finite-difference Hessian to precondition DFT's relaxation (3 atoms): 8 s on 4 vCPUs (Intel Xeon).", "VASP, rVV10 relaxation (3 atoms, 7×7×7 k-mesh, 3 steps): 18 s on 16 vCPUs (AMD EPYC).", "VASP, rVV10 single point with band energies (3 atoms, 9×9×9 k-mesh, bands at 134 k-points): 18 s on 16 vCPUs (Intel Xeon).", "Together these used 18 vCPU-minutes."]}}